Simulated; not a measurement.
{"property": "capture of carriers at a defect's level", "host": "bixbyite In₂O₃", "formula": "In2O3", "space_group": "Ia-3", "defect": "S on a site of O", "symbol": "S_O", "level": "(+4/+3)", "method": "Every value is calculated by DFT, and not measured, in our plane-wave PAW DFT code. Each is under its method's name: the screened hybrid HSE06; DD-r²SCAN, which is r²SCAN with a share of 1/ε∞ = 0.232 of unscreened exact exchange; the middle-range hybrid HISS; or plain r²SCAN, whose gap is too narrow. The cell has 160 sites, on r²SCAN's lattice, with one mean-value k-point and smooth cutoffs centred on 510 eV (HSE06 and HISS) and 540 eV (DD-r²SCAN and r²SCAN). Each charge's start came from a search of many sites, shapes and spins in r²SCAN and HSE06, on an earlier build. HSE06 relaxed those starts. To find two states that a downhill path joins, one charge's structure is then given the other charge and relaxed. Each method relaxed both states at those spins, and followed each along the line through the minima, with closed shells kept unpolarised. Lower electronic states were searched for at both minima's structures, and not at the other points. The points take a looser SCF tolerance than the default, which moved a test's energy by under 0.2 meV. Where the carrier leaves its orbital on the defect, the difference of the two curves is extended as a straight line. Levels have Kumagai and Oba's correction (Phys. Rev. B 89, 195205), and count from that method's own band edges. The ions beyond the cell are added, as a second vibration that a point charge displaces, to the relaxation energies, Huang–Rhys factors, light, barriers and cross-sections. Cross-sections follow Alkauskas, Yan and Van de Walle (Phys. Rev. B 90, 075202), on each method's anharmonic curves. All take HSE06's electron–phonon coupling with the bands within 26 meV of the edge, uncorrected for the cell's charge, and a point charge's Sommerfeld factor at HSE06's harmonic mean mass. That analysis is by our own code. There is no spin–orbit coupling, dispersion term, vibrational entropy or narrowing of the gap by vibrations.", "lab_check": {"result": "This kind missed most of the marks that were set before it was compared with measurements. Only its levels passed. The figures are HSE06's, mostly for Si, Ge and GaN, and no gate oxide or silicon nitride was checked.", "levels": "Passed in HSE06 and DD-r²SCAN, and missed in the other two. 55 of 57 were found, and missed by 0.13 eV on average (10% of the gap), and by up to 0.67. DD-r²SCAN's missed by 0.13, HISS's by 0.18 and r²SCAN's by 0.28. Differences within a host missed by 0.14 eV, which is 90% of their mean size, though those over 0.2 eV had the right sign in 93% of pairs. The only three in oxides (Ga₂O₃ and ZnO) were all about 0.4 eV too shallow (34 to 71% of their depth). HSE06's gaps of GaN and AlN are 8% too narrow, and the other hybrids' 5 to 16% too wide. Oxides' gaps may be further off.", "relaxation_energies": "Missed. 20 were too large by 0.17 eV on average (53% of the measured mean), as an offset and not a factor, and the other hybrids' were larger still. In GaN about 0.07 eV of that comes from how the measured ones are defined. Changes within a host were good to 28%, and those over 0.1 eV had the right sign in 96% of pairs. Ten phonon energies were 37% too low, largely as they leave out the ions beyond the cell.", "light": "Missed. All 16 energies were too low, by 0.45 eV on average (17%; DD-r²SCAN's missed by 12% and HISS's by 11%) and by up to 1.3 in ZnO, though changes over 0.2 eV within a host all had the right sign. Ten widths in GaN were within 11% on average, but their order was unreliable.", "cross_sections": "Missed badly. 30 of 44 got a value. The 16 that release under three times their relaxation energy were off by a median factor of 10, and by up to 10⁵. The other 14 were off by a median factor of about 6,000, and by up to 10¹⁰ or more, nearly all too low, as were all 7 at attractive centres.", "barriers": "Missed. The cross-sections' own had a value for only 11, which missed by 0.02 eV on average, or as much as their size. Of the 16 classical barriers on the curves, 8 were under 0.1 eV, and the rest were 0.12 to 2.3 eV. So a high barrier or a small cross-section here doesn't show that the real capture is slow."}, "known_error": "A random sample, of 69 levels of 25 defects, was repeated in HSE06 in a cell about twice as large, at one k-point. In gaps over 2 eV the levels moved by 0.3% of the gap on average, the relaxation energies by 1.5% of their mean and the barriers by 5% of theirs. In narrower gaps those were 1.3%, 7% and 27%, the last mostly in a few cases. Cross-sections typically moved under twofold, but at worst by over 10⁵ (in Ge). By the later, fuller set of those repeats, about one in nine distances between the minima, and one in seven Huang–Rhys factors, moved by 10% or more. Searching 26 crossings in all coordinates changed their barriers by about 20% of their mean, and lowered 5 by over 0.1 eV. In a small cell, VASP's HSE06 repeated 172 sums of the two relaxation energies to 0.3% of their mean in the wider gaps, and to 0.5% in the narrower. In one more it ended in another electronic state, and was 55% higher. A barrier that rests on an extended curve is rough. Searching 61 defects again, with three times the random moves, found a lower state at 7 of their 183 stable charges (4%).", "definitions": "Q is the mass-weighted distance along the straight line from the higher charge's minimum (x = 0) to the lower's (x = 1). A charge's relaxation energy is its energy at the other's structure above its own minimum. Its phonon energy is from the cell's curvature along Q about that minimum, and its Huang–Rhys factor counts the phonons in its relaxation. A barrier on the curves is the least classical energy at which the two states meet, with the carrier at its band's edge. Tunnelling or a crossing off the line can make a real activation energy far lower, and a repulsive centre's field adds to it. Marcus's is (released − λ)²/4λ, for the mean relaxation energy λ, where the two are within twofold. A capture is inverted if it releases more than the final charge's relaxation energy. Light's energies are vertical ones, between the level and that band's edge. They're given where they lie in the gap and both charges keep the carrier on the defect, and don't show that it glows. A width is at half height, for a Gaussian. It takes one vibration along the line for all those in the cell, and so is narrower than they would give wherever soft and stiff ones both take part. A cross-section is for direct capture by many phonons alone, into one final structure, and is the coefficient over √(3kT/m), with the density-of-states mass. It leaves out capture through excited or hydrogen-like states, other vibrations, Auger capture and light, so a real one can be far larger. The carrier is taken to be in its band, though many oxides trap holes by themselves. A host's atom between the sites, with an empty site beside it, has sometimes just swung aside by about 1 Å, with its bonds whole. A small v is a vacancy.", "notes_with_values_in_HSE06_unless_they_name_another_method": ["In this host HSE06 traps a hole with no defect, about 0.12 eV from its band's edge. So a defect binds one only by as much as its level is deeper than that.", "Some of these results are doubtful; see the notes after them."], "band_gap_eV": {"HSE06": 2.6, "DD-r²SCAN": 3.52, "HISS": 3.55, "r²SCAN": 1.67}, "level_above_valence_band_eV": {"HSE06": 0.57, "DD-r²SCAN": 0.93, "HISS": 1.14, "r²SCAN": -0.52}, "distance_between_the_minima_u½Å": {"HSE06": 7.59, "DD-r²SCAN": 7.59, "HISS": 7.79, "r²SCAN": 7.98}, "longest_move_of_an_atom_Å": {"HSE06": 0.84, "DD-r²SCAN": 0.86, "HISS": 0.88, "r²SCAN": 0.84}, "part_of_each_relaxation_energy_from_ions_beyond_the_cell_eV": 0.22, "states": [{"charge": 4, "net_spin_μB": 0, "structure_in_HSE06": "One S lies 0.70 Å from a 4-fold site of O, with 2 O at 1.59 to 1.64 Å and 3 In at 2.52 to 2.68 Å. Of the host's other atoms, these have drawn apart: In–O from 2.14 to 3.17 Å and O–In from 2.23 to 3.33 Å.", "relaxation_is_a_rough_one_from_an_extended_curve_in": "HSE06, DD-r²SCAN and r²SCAN", "relaxation_energy_eV": {"HSE06": 1.95, "DD-r²SCAN": 2.14, "HISS": 2.51, "r²SCAN": 3.0}, "phonon_energy_meV": {"HSE06": 44, "DD-r²SCAN": 46, "HISS": 47, "r²SCAN": 42}, "Huang_Rhys_factor": {"HSE06": 42.0, "DD-r²SCAN": 45.0, "HISS": 52.0, "r²SCAN": 70.0}}, {"charge": 3, "net_spin_μB": 1, "structure_in_HSE06": "One S lies 0.85 Å from a 4-fold site of O, with 1 O at 1.58 Å and 3 In at 2.51 to 2.62 Å. Of the host's other atoms, these have drawn apart: O–In from 2.23 to 2.97 Å.", "relaxation_is_a_rough_one_from_an_extended_curve_in": "HSE06, DD-r²SCAN, HISS and r²SCAN", "relaxation_energy_eV": {"HSE06": 2.94, "DD-r²SCAN": 3.2, "HISS": 3.38, "r²SCAN": 2.87}, "phonon_energy_meV": {"HSE06": 25, "DD-r²SCAN": 26, "HISS": 27, "r²SCAN": 23}, "Huang_Rhys_factor": {"HSE06": 110.0, "DD-r²SCAN": 120.0, "HISS": 120.0, "r²SCAN": 120.0}}], "electron_capture": {"reaction": "S_O(+4) + e⁻ → S_O(+3)", "centre": "attractive", "energy_released_eV": {"HSE06": 2.03, "DD-r²SCAN": 2.59, "HISS": 2.41, "r²SCAN": 2.18}, "barrier_rests_on_an_extended_curve_in": "HSE06, DD-r²SCAN, HISS and r²SCAN", "barrier_on_the_curves_eV": {"DD-r²SCAN": 0.07, "r²SCAN": 0.09}, "Marcus's_barrier_eV": {"HSE06": 0.02, "DD-r²SCAN": 0.0, "HISS": 0.02, "r²SCAN": 0.05}, "no_cross_section": "No usable electron–phonon coupling was obtained."}, "hole_capture": {"reaction": "S_O(+3) + h⁺ → S_O(+4)", "centre": "repulsive", "energy_released_eV": {"HSE06": 0.57, "DD-r²SCAN": 0.93, "HISS": 1.14, "r²SCAN": -0.52}, "Marcus's_barrier_eV": {"HSE06": 0.36, "DD-r²SCAN": 0.28, "HISS": 0.28, "r²SCAN": 1.01}, "no_cross_section": "No usable electron–phonon coupling was obtained."}, "agreement_between_methods": {"the_level_lies": {"in the gap's lower half": "HSE06, DD-r²SCAN and HISS", "outside the gap": "r²SCAN"}, "the_lower_barrier_on_the_curves_is": {"the electron's": "HSE06, DD-r²SCAN, HISS and r²SCAN"}, "the_electron's_capture_is": {"not inverted": "HSE06, DD-r²SCAN, HISS and r²SCAN"}, "the_hole's_capture_is": {"not inverted": "HSE06, DD-r²SCAN, HISS and r²SCAN"}, "range_of_λ_among_the_hybrids_as_percent_of_its_mean": 19}, "atoms_in_HSE06": {"orbital_that_takes_the_carrier": "By Löwdin's projections at x = 0.5 and one k-point, which can make like atoms differ, it has 40% on S1 (mostly p), 26% on O2 (mostly p) and 14% on O1 (mostly p), and 2% on the half of the atoms that is furthest from the defect.", "bonds_and_near_distances_that_change_most_Å_from_+4_to_+3": ["O2–S1 1.641 → 2.768", "In6–O2 3.169 → 2.215", "In4–S1 2.976 → 3.208", "In2–O1 2.283 → 2.500", "O4–In7 2.450 → 2.267", "O1–In5 2.617 → 2.444"], "columns": "atom | place at x = 0, in Å from the defect's middle | move to x = 1, in Å | moments at x = 0 and 1, in μB | Bader charges likewise", "nearest_atoms": ["S1 | 0.00 0.00 0.00 | 0.18 0.35 -0.14 | 0.00 0.41 | 1.06 0.41", "O1 | 0.18 1.19 -1.04 | 0.07 0.27 -0.22 | 0.00 0.23 | -1.29 -1.23", "O2 | -1.51 -0.20 0.62 | -0.71 -0.32 0.32 | 0.00 0.12 | -1.24 -1.25", "In1 | -1.13 -2.16 -0.62 | 0.03 0.24 0.21 | 0.00 0.01 | 1.92 1.92", "In2 | 2.41 0.90 -0.65 | 0.18 -0.04 0.03 | 0.00 0.04 | 1.92 1.88", "In3 | -0.94 1.09 2.25 | -0.09 -0.17 -0.15 | 0.00 0.01 | 1.94 1.92", "O3 | -1.99 -0.66 -1.86 | 0.04 0.07 0.01 | 0.00 0.02 | -1.29 -1.30", "In4 | 1.65 -1.43 2.02 | 0.06 -0.01 0.03 | 0.00 0.00 | 1.94 1.93", "In5 | -1.01 3.51 -0.82 | -0.02 -0.01 -0.03 | 0.00 0.00 | 1.97 1.97", "In6 | -3.53 -2.19 2.03 | 0.08 0.14 -0.08 | 0.00 0.00 | 1.93 1.98", "O4 | -4.37 -0.47 2.78 | -0.15 -0.02 0.10 | 0.00 0.01 | -1.31 -1.30", "In7 | -5.99 -1.71 4.14 | 0.01 0.00 -0.02 | 0.00 0.00 | 1.97 1.98"]}, "curves_in_HSE06": {"columns": "x | Q in u½Å | the cell's energy in eV above its own minimum, of S_O(+4) | of S_O(+3). Brackets mark a point that the curve leaves out, as one charge's electrons are changing their state there or before it, and a dash one that wasn't obtained.", "points": ["-0.33 | -2.52 | 2.665 | (4.291)", "-0.27 | -2.01 | 1.453 | (3.080)", "-0.19 | -1.45 | 0.633 | (2.260)", "-0.14 | -1.03 | 0.280 | (1.907)", "0.00 | 0.00 | 0.000 | (1.620)", "0.12 | 0.95 | 0.138 | (1.728)", "0.25 | 1.90 | 0.430 | 1.594", "0.38 | 2.85 | 0.762 | 1.125", "0.50 | 3.80 | 1.073 | 0.726", "0.62 | 4.74 | 1.326 | 0.423", "0.75 | 5.69 | 1.501 | 0.202", "0.88 | 6.64 | 1.604 | 0.056", "1.00 | 7.59 | (1.673) | 0.000", "1.20 | 9.14 | (1.920) | 0.217", "1.33 | 10.07 | (2.341) | 0.649", "1.45 | 11.01 | (3.165) | 1.477", "1.56 | 11.82 | – | 2.679"]}, "host_crystal": {"primitive_cell_Å": ["5.0785 5.0785 5.0785", "5.0785 -5.0785 -5.0785", "-5.0785 5.0785 -5.0785"], "supercell_matrix": [[-1, 1, 0], [-1, -1, -2], [-1, -2, -1]], "nearest_image_Å": 14.4, "means_over_directions_in_r²SCAN": {"optical_permittivity": 4.31, "static_permittivity": 10.5, "mean_longitudinal_optical_phonon_meV": 70}, "masses_of_one_band_and_valley_in_HSE06": {"electron": {"density_of_states": 0.22, "harmonic_mean": 0.22}, "hole": {"density_of_states": 5.0, "harmonic_mean": 4.4}}}, "notes_on_the_results": {"notes_with_values_in_HSE06_unless_they_name_another_method": ["This S_O(+4) lies 1.13 eV above the lowest that was found at that charge, and so is metastable. The level between the two charges' lowest states is at 1.70 eV from the valence band's edge.", "The search for starts, in HSE06 or r²SCAN, met a state well under its own lowest S_O(+4), at this charge or another, in which the host had rearranged further or another defect had formed. That state wasn't taken as a start.", "At the other charge's structure S_O(+4) has a lower electronic state than the one whose values are given: by 0.39 eV in HISS (net spin 2 μB).", "S_O(+3) is never the lowest charge (a negative U), by at least 0.89 eV: +4 and +2 are equal at 0.81 eV from the valence band's edge.", "In HSE06, DD-r²SCAN, HISS and r²SCAN an atom moves by over 0.6 Å, so one straight vibration describes the change only roughly.", "In r²SCAN the level lies outside the gap, so one of the two charges would give up its carrier to a band.", "In r²SCAN the curves leave out one or more points at or between the minima, from where the energy or slope breaks from their trend, so barriers beyond that are less sure."]}, "run_times": ["HSE06 relaxation and search for lower electronic states in our DFT code, 4 runs (160 atoms): 22 to 33 s each on one H100.", "HSE06 in our DFT code: both charges' relaxations, the points of both curves, and the searches for lower electronic states (160 atoms): 370 s on one H100.", "HSE06 relaxation of the perfect supercell, and band edges in the primitive cell, in our DFT code (160 atoms): 18 s on one H200.", "DD-r²SCAN in our DFT code: both charges' relaxations, the points of both curves, and the searches for lower electronic states (160 atoms): 618 s on one H100.", "DD-r²SCAN relaxation of the perfect supercell, and band edges in the primitive cell, in our DFT code (160 atoms): 17 s on one H100.", "HISS in our DFT code: both charges' relaxations, the points of both curves, and the searches for lower electronic states (160 atoms): 514 s on one H100.", "HISS relaxation of the perfect supercell, and band edges in the primitive cell, in our DFT code (160 atoms): 38 s on one H200.", "r²SCAN in our DFT code: both charges' relaxations, the points of both curves, and the searches for lower electronic states (160 atoms): 3,070 s on 32 vCPUs (Intel Xeon).", "r²SCAN relaxation of the perfect supercell, and band edges in the primitive cell, in our DFT code (160 atoms): 28 s on 32 vCPUs (AMD EPYC)."]}